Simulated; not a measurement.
{"material": "amorphous SiO₂/largely crystalline HfO₂ with an oxide layer of Pr", "family": "dipole layers between amorphous silica and largely crystalline hafnia", "design": {"dopant": "Pr", "codopant": null, "share": 50}, "added_cations_1e14_per_cm2": {"Pr": 7.26}, "method": "Learned potentials made this structure. NEP89 quenched the two films, and PET-MAD relaxed them, and then, with every mass set to 25 u, melted the middle of the stack at 5000 K, held it at 3200 K for 4.5 ps, cooled it to 1400 K in 9 ps and then to 100 K, and relaxed it. r²SCAN in our DFT code at 500 eV (PAW, Γ point, dipole correction) then relaxed it for up to 12 steps, towards 0.12 eV/Å. Atoms tagged 0 stayed where the potentials put them, and those tagged 2 moved as one body. The undoped stacks' and crystalline oxides' values were calculated beforehand in our DFT code, with the same PAW files. A threshold shift is the vacuum step of a blank, which is the same stack with a layer of HfO₂, less this stack's. The learned potential is poor for open 4f shells, so it melted La in place of Pr, and only the DFT relaxation tells the two apart. There Pr is trivalent, with its 4f electrons held in the core, so their levels are left out of the gap.", "check_against_measurements": "This method missed its check: for six elements, differences between mean shifts were 0.32 V off, where 0.25 was allowed and predicting no change gives 0.44. That supports a large change's direction, and not its size. The other quantities are unchecked. No measured shift was compared for Pr.", "limits": "There is no silicon channel, gate metal or fixed charge, and the layer was put at the interface by hand. The potentials have no explicit long-range electrostatics. PET-MAD's energies favour large dipoles more than r²SCAN's do, so it probably exaggerates differences between layers. The slab's free faces can set its gap. The melt's height is fixed by an assumed volume for each oxide, which the added thickness mostly repeats.", "note": "This is one small glass. Its step scatters from glass to glass by 0.6 to 1.2 V, depending on the layer, so only the mean of many is a prediction. A state's shares are as our DFT code divides it among the atoms, and another division would give other shares.", "caution": "Some of these results are doubtful; see the notes after them.", "zero_of_the_shifts": "The blank only adds HfO₂ to HfO₂, which should shift nothing, yet its vacuum step lies 0.26 ± 0.05 V from that of the stack with no layer, for an unknown cause. So the zero of these shifts is unsure by about that much, and those from the blank were mostly more negative than the measured ones.", "threshold_shift_of_all_cells_V": {"mean": -0.682, "standard_error": 0.071, "cells": 128, "mean_from_the_stack_with_no_layer": -0.417}, "r2SCAN": {"vacuum_step_hafnia_less_silica_eV": -1.809, "slab_gap_eV": 3.422, "highest_filled_state_shares": {"Si": 0.03, "O": 0.95, "Hf": 0.0, "Pr": 0.02}, "lowest_empty_state_shares": {"Si": 0.0, "O": 0.39, "Hf": 0.61, "Pr": 0.0}, "threshold_shift_V": 0.568, "largest_force_left_eV_per_angstrom": 0.119, "dopants": {"Pr": {"effective_coordination_number": 5.37, "oxygen_bond_angstrom": 2.397, "share_of_its_oxygens_on_Si": 0.47, "share_of_its_oxygens_on_Hf": 0.5}}, "Si_O_Si_bridges": 41, "oxygens_on_one_Si": 13, "O_O_bonds": 0}, "structure_from_the_learned_potentials": {"cell_angstrom": [10.5, 10.5, 30.0], "elements": "Si Si O O O O Si Si O Si Si Si O O Si O O O O O Si Si Si O Si Si O O Si Si O Si O O O O O Si Si O O O O O O O O O O O Si O Si O O O Si O O O Si O O O O O O O O Si Si O O O O O Hf Hf Hf O O O Hf O O O O O Hf O Hf O Hf O O O O Hf O O Hf O Hf Hf Hf O O Hf Hf O Hf O O O O O Hf O O O O O Hf Hf Hf O Hf O Hf O O O O O O Hf O O O O O Hf O Hf Pr O Pr O Pr O O Pr O Pr O O O O Pr Pr Pr O O O", "tags": "11101110100010000010101010011111000100001110011001001010010111100110010111211111121212222121212112221222111211222212111221212112221111222222112111111111111111111111", "positions_angstrom": [[2.464, 8.748, 12.859], [8.121, 1.112, 9.443], [1.51, 5.688, 9.841], [2.651, 1.291, 7.483], [2.479, 9.07, 17.241], [9.414, 9.739, 12.215], [7.46, 4.287, 13.575], [8.625, 1.405, 6.373], [9.902, 3.904, 10.422], [2.862, 2.906, 7.413], [1.826, 6.92, 8.766], [10.411, 3.842, 6.324], [8.644, 7.79, 13.161], [6.499, 3.457, 7.647], [7.624, 4.631, 7.691], [4.256, 3.054, 6.492], [7.015, 5.874, 6.867], [8.949, 10.359, 5.951], [6.7, 9.476, 12.626], [7.37, 8.236, 5.825], [9.529, 0.88, 11.959], [3.783, 0.12, 7.52], [3.478, 3.719, 10.468], [3.461, 9.398, 6.489], [8.023, 8.829, 12.001], [7.291, 8.768, 9.031], [8.755, 1.414, 8.017], [7.287, 5.652, 14.417], [0.704, 4.765, 10.926], [8.244, 3.95, 10.489], [10.191, 7.534, 15.176], [9.9, 8.658, 13.946], [2.096, 7.242, 5.62], [6.136, 8.044, 8.141], [7.091, 1.838, 5.887], [1.923, 3.521, 11.313], [9.135, 4.276, 7.236], [0.604, 6.722, 6.107], [6.324, 7.329, 6.678], [3.176, 3.6, 8.872], [1.346, 3.509, 13.99], [0.933, 8.816, 13.382], [7.544, 2.488, 10.116], [7.843, 4.937, 9.255], [9.776, 2.42, 5.742], [7.741, 8.213, 10.511], [1.721, 8.327, 9.546], [1.421, 3.504, 6.907], [3.222, 7.095, 7.943], [6.233, 3.257, 13.884], [3.409, 7.758, 6.465], [8.639, 8.682, 8.072], [4.074, 6.667, 11.599], [4.869, 7.239, 5.956], [4.205, 7.807, 10.419], [10.0, 7.893, 5.842], [8.78, 8.806, 6.424], [2.728, 9.683, 11.499], [7.026, 10.352, 9.279], [5.306, 6.645, 12.59], [1.725, 2.453, 12.868], [9.418, 9.913, 14.91], [4.46, 2.597, 10.955], [5.224, 0.85, 7.296], [3.758, 9.966, 8.981], [0.453, 1.502, 12.428], [3.915, 5.212, 10.891], [0.204, 5.249, 5.487], [0.657, 6.54, 7.725], [3.123, 8.983, 10.092], [5.748, 2.313, 6.775], [9.416, 0.792, 10.343], [3.748, 9.479, 20.718], [6.25, 2.418, 20.804], [7.911, 2.448, 24.508], [8.911, 6.04, 20.296], [10.006, 4.134, 20.257], [7.494, 2.395, 18.862], [4.159, 7.442, 17.251], [8.23, 1.476, 12.665], [8.811, 3.626, 14.271], [2.661, 5.952, 24.501], [4.965, 7.84, 20.453], [10.352, 2.45, 24.451], [0.97, 9.465, 20.839], [7.913, 5.946, 24.503], [2.654, 9.451, 24.505], [10.306, 7.703, 22.494], [9.057, 7.7, 24.08], [5.859, 5.961, 20.708], [6.47, 9.447, 22.98], [0.947, 2.438, 20.761], [9.058, 0.697, 24.083], [0.872, 4.098, 18.698], [7.584, 4.194, 22.691], [8.925, 2.361, 20.465], [6.285, 9.434, 20.852], [3.804, 0.699, 24.081], [5.057, 0.698, 22.496], [7.586, 0.695, 22.694], [10.03, 7.665, 20.425], [5.057, 7.697, 22.494], [3.805, 7.7, 24.078], [3.807, 4.2, 24.082], [10.129, 0.731, 20.309], [3.706, 2.401, 20.497], [1.002, 0.643, 18.781], [1.221, 5.952, 22.974], [2.317, 9.484, 19.254], [3.382, 7.424, 19.25], [6.471, 5.946, 22.979], [7.585, 7.699, 22.692], [5.057, 4.198, 22.497], [10.308, 0.699, 22.495], [0.962, 5.952, 20.786], [10.354, 5.952, 24.448], [2.37, 2.445, 18.94], [8.622, 8.112, 18.2], [3.344, 4.589, 19.36], [2.335, 7.703, 22.686], [2.336, 0.702, 22.689], [2.552, 6.222, 16.976], [6.47, 2.445, 22.981], [7.49, 9.546, 19.123], [1.218, 9.452, 22.975], [8.937, 9.429, 20.543], [4.866, 0.718, 20.357], [10.349, 9.452, 24.45], [1.221, 2.451, 22.977], [2.66, 2.451, 24.506], [0.77, 7.73, 18.829], [3.514, 9.256, 13.943], [5.99, 3.918, 18.699], [3.5, 0.582, 18.82], [5.096, 9.447, 24.448], [9.058, 4.196, 24.078], [5.102, 2.447, 24.454], [5.103, 5.951, 24.454], [7.906, 9.448, 24.513], [2.336, 4.201, 22.691], [8.682, 4.068, 18.673], [4.957, 4.061, 20.395], [10.307, 4.197, 22.492], [1.912, 5.857, 18.826], [10.469, 5.232, 14.377], [7.151, 2.568, 16.855], [5.162, 3.657, 16.28], [3.054, 1.659, 13.238], [7.377, 5.954, 18.382], [0.298, 5.55, 12.232], [3.277, 2.606, 17.156], [3.701, 0.188, 15.784], [8.766, 0.583, 18.547], [10.442, 8.973, 16.94], [5.012, 8.739, 16.078], [2.738, 7.179, 12.424], [7.725, 4.448, 11.934], [5.926, 8.042, 18.69], [5.342, 1.286, 12.569], [7.937, 1.468, 15.005], [6.174, 7.684, 14.292], [5.609, 0.95, 14.919], [6.216, 0.648, 18.847], [5.453, 5.991, 16.778]]}, "structure_after_r2SCAN": {"cell_angstrom": [10.5, 10.5, 30.0], "elements": "Si Si O O O O Si Si O Si Si Si O O Si O O O O O Si Si Si O Si Si O O Si Si O Si O O O O O Si Si O O O O O O O O O O O Si O Si O O O Si O O O Si O O O O O O O O Si Si O O O O O Hf Hf Hf O O O Hf O O O O O Hf O Hf O Hf O O O O Hf O O Hf O Hf Hf Hf O O Hf Hf O Hf O O O O O Hf O O O O O Hf Hf Hf O Hf O Hf O O O O O O Hf O O O O O Hf O Hf Pr O Pr O Pr O O Pr O Pr O O O O Pr Pr Pr O O O", "tags": "11101110100010000010101010011111000100001110011001001010010111100110010111211111121212222121212112221222111211222212111221212112221111222222112111111111111111111111", "positions_angstrom": [[2.601, 8.705, 12.837], [8.146, 1.076, 9.428], [1.579, 5.677, 9.814], [2.651, 1.291, 7.483], [2.609, 8.277, 17.089], [9.526, 9.644, 12.119], [7.531, 3.88, 13.509], [8.625, 1.405, 6.373], [9.964, 3.882, 10.316], [2.862, 2.906, 7.413], [1.826, 6.92, 8.766], [10.411, 3.842, 6.324], [8.85, 7.613, 13.057], [6.499, 3.457, 7.647], [7.624, 4.631, 7.691], [4.256, 3.054, 6.492], [7.015, 5.874, 6.867], [8.949, 10.359, 5.951], [6.918, 9.318, 12.858], [7.37, 8.236, 5.825], [9.592, 0.764, 11.786], [3.783, 0.12, 7.52], [3.513, 3.622, 10.468], [3.461, 9.398, 6.489], [8.161, 8.739, 12.005], [7.291, 8.768, 9.031], [8.755, 1.414, 8.017], [7.661, 5.296, 14.324], [0.745, 4.746, 10.86], [8.31, 3.897, 10.428], [10.44, 7.224, 15.045], [10.098, 8.388, 13.915], [2.096, 7.242, 5.62], [6.136, 8.044, 8.141], [7.091, 1.838, 5.887], [1.931, 3.492, 11.278], [9.135, 4.276, 7.236], [0.604, 6.722, 6.107], [6.324, 7.329, 6.678], [3.176, 3.6, 8.872], [1.251, 3.439, 13.915], [1.06, 8.749, 13.309], [7.608, 2.466, 10.047], [7.843, 4.937, 9.255], [9.776, 2.42, 5.742], [7.721, 8.214, 10.522], [1.744, 8.315, 9.575], [1.421, 3.504, 6.907], [3.222, 7.095, 7.943], [6.189, 3.023, 13.788], [3.409, 7.758, 6.465], [8.639, 8.682, 8.072], [4.199, 6.582, 11.548], [4.869, 7.239, 5.956], [4.261, 7.724, 10.354], [10.0, 7.893, 5.842], [8.78, 8.806, 6.424], [2.912, 9.643, 11.48], [7.026, 10.352, 9.279], [5.503, 6.552, 12.442], [1.663, 2.438, 12.776], [9.518, 9.558, 14.922], [4.422, 2.43, 10.923], [5.224, 0.85, 7.296], [3.758, 9.966, 8.981], [0.472, 1.433, 12.277], [3.965, 5.111, 10.913], [0.204, 5.249, 5.487], [0.657, 6.54, 7.725], [3.189, 8.916, 10.052], [5.748, 2.313, 6.775], [9.508, 0.666, 10.183], [3.903, 8.645, 20.538], [6.392, 1.584, 20.612], [8.064, 1.608, 24.31], [9.049, 5.221, 20.147], [10.135, 3.331, 20.061], [7.638, 1.6, 18.602], [4.353, 6.657, 17.061], [8.228, 1.312, 12.385], [8.792, 3.1, 14.215], [2.814, 5.112, 24.304], [5.094, 7.012, 20.267], [10.506, 1.611, 24.253], [1.112, 8.616, 20.661], [8.066, 5.106, 24.305], [2.808, 8.612, 24.308], [10.46, 6.863, 22.296], [9.211, 6.86, 23.883], [6.021, 5.132, 20.484], [6.624, 8.608, 22.783], [1.098, 1.585, 20.576], [9.212, -0.143, 23.885], [1.005, 3.281, 18.527], [7.737, 3.354, 22.493], [9.078, 1.532, 20.238], [6.437, 8.603, 20.66], [3.958, -0.141, 23.883], [5.21, -0.142, 22.298], [7.739, -0.145, 22.497], [10.19, 6.822, 20.234], [5.211, 6.857, 22.296], [3.958, 6.86, 23.88], [3.96, 3.36, 23.885], [10.255, -0.099, 20.129], [3.862, 1.567, 20.33], [1.099, -0.236, 18.578], [1.375, 5.112, 22.777], [2.456, 8.619, 19.09], [3.513, 6.577, 19.082], [6.624, 5.106, 22.782], [7.738, 6.859, 22.495], [5.21, 3.358, 22.3], [10.462, -0.141, 22.297], [1.109, 5.137, 20.59], [10.507, 5.112, 24.25], [2.497, 1.681, 18.813], [8.699, 7.303, 17.956], [3.445, 3.753, 19.231], [2.488, 6.863, 22.489], [2.489, -0.138, 22.492], [2.811, 5.374, 16.809], [6.623, 1.605, 22.783], [7.619, 8.718, 18.924], [1.372, 8.612, 22.778], [9.084, 8.588, 20.336], [5.016, -0.109, 20.165], [10.502, 8.612, 24.252], [1.375, 1.611, 22.78], [2.813, 1.612, 24.309], [0.885, 6.911, 18.608], [3.596, 9.382, 13.879], [6.103, 3.093, 18.5], [3.608, -0.246, 18.667], [5.249, 8.608, 24.25], [9.211, 3.356, 23.88], [5.255, 1.608, 24.257], [5.257, 5.112, 24.256], [8.06, 8.608, 24.316], [2.489, 3.361, 22.493], [8.821, 3.284, 18.499], [5.096, 3.224, 20.202], [10.461, 3.357, 22.295], [2.054, 5.052, 18.587], [10.219, 5.013, 14.191], [7.35, 1.835, 16.675], [5.264, 2.912, 16.076], [2.971, 1.655, 13.182], [7.465, 5.147, 18.26], [0.32, 5.56, 12.133], [3.384, 1.798, 17.04], [3.928, -0.431, 16.053], [8.916, -0.285, 18.332], [10.489, 8.54, 16.938], [5.156, 8.034, 15.917], [2.942, 7.149, 12.458], [7.851, 4.273, 11.928], [6.018, 7.256, 18.496], [4.953, 0.887, 12.565], [7.919, 0.908, 14.641], [6.528, 7.276, 14.202], [5.542, 0.729, 14.906], [6.334, -0.177, 18.616], [5.682, 5.26, 16.603]]}, "notes_on_the_results": {"known_limit": "Where our DFT code holds a lanthanide's 4f shell in the core, it uses pslibrary's PAW files with an added f projector. That projector was set by agreement with VASP, so a repeat in VASP isn't wholly independent. "}, "run_times": ["melt and quench of 2 cells with the learned potential PET-MAD, 64 runs (164 atoms): 1,977 to 4,476 s each on 4 vCPUs (AMD EPYC, Intel Xeon).", "r²SCAN relaxation in our DFT code, 128 runs (164 atoms): 141 to 1,120 s each on 16 vCPUs (AMD EPYC, Intel Xeon).", "HSE06 single point in our DFT code, 4 runs (164 atoms): 504 to 854 s each on 16 vCPUs (AMD EPYC, Intel Xeon)."]}